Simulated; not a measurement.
{"formula": "Ga3AlN4", "space_group": "Cm", "property": "lattice thermal conductivity", "of": {"temperature_K": 600}, "method": {"name": "the phonons' Boltzmann equation with three-phonon, four-phonon and isotope scattering, and wave-like tunnelling between branches, on forces from r²SCAN", "program": "The DFT code, phono3py 4.13 and FourPhonon 1.3, with our own scripts for the force constants", "known_error": "In our test of r²SCAN near 300 K on 44 crystals that are bonded in three dimensions, it lay typically 13% above single crystals' measured values and 50% above polycrystals', and one in ten was off by a factor of 2."}, "notes": ["The conductivity is the ordered model's. Scattering by disorder is left out, so the disordered alloy's may be several times lower, above all where it mixes unlike masses.", "The conductivity is a mean over directions, for the perfect lattice as it is at 0 K, whether or not that survives to this temperature.", "The force constants were fitted to the forces in 178 randomly displaced supercells, with Born charges found by perturbation theory with r²SCAN.", "The strongest bonds set the cubic forces' share, which says little of a loosely held atom.", "The carriers' medians are weighted by the heat that each mode carries, and that of the free path needn't be the product of the other two. These medians follow whichever modes still carry the heat, so more scattering can raise them.", "Branches are counted from the lowest at each wavevector.", "The phonons' mesh has 1,350 wavevectors, and a listed mode's share of the heat is that of all its equivalent wavevectors together. The modes nearest Γ also stand for the longer waves that the mesh misses, so their shares, and those of the lowest frequencies, depend on the mesh.", "The grains' walls are taken to scatter every phonon.", "Wavevectors q are in the reciprocal axes of the conventional cell.", "The remaining notes are on the crystal's structure and ground state.", "The gap in r²SCAN is typically 20 to 30% too narrow, by our tests."], "structure": {"cell": {"a": 11.647, "b": 3.164, "c": 5.477, "beta": 118.05}, "sites": [["Ga", "2a", 0, 0, 0], ["Ga", "2a", 0.2487, 0, 0.5817], ["Ga", "2a", 0.498, 0, 0.4964], ["Al", "2a", 0.7482, 0, 0.0808], ["N", "2a", 0.1908, 0, 0.1837], ["N", "2a", 0.4379, 0, 0.7712], ["N", "2a", 0.6879, 0, 0.6937], ["N", "2a", 0.9332, 0, 0.2651]], "relaxed_in": "r²SCAN", "starting_structure": "an ordered model of a disordered alloy, made by putting other elements into a structure from the Materials Project or the Crystallography Open Database and relaxing it with the learned potential PET-OMat"}, "values": {"conductivity_W_per_m_K": 56, "conductivity_by_axis_W_per_m_K": {"a": 49, "b": 64, "c": 55}, "principal_conductivities_W_per_m_K": [48, 55, 64], "isotopically_pure_conductivity_W_per_m_K": 57, "conductivity_in_100_nm_grains_W_per_m_K": 21, "lattice_thermal_diffusivity_mm2_per_s": 17, "isochoric_heat_capacity_MJ_per_m3_K": 3.33, "heat_carriers": {"median_free_path_nm": 210, "median_speed_km_per_s": 4.2, "median_lifetime_ps": 45, "percent_of_heat_capacity_that_carries_half_the_heat": 0.83}, "frequency_below_which_heat_is_carried_cm-1": {"50%": 94, "90%": 200}, "percent_of_heat_by_frequency_cm-1": {"0 to 50": 19, "50 to 100": 35, "100 to 150": 26, "150 to 200": 11, "200 to 250": 5, "250 to 300": 2, "over 300": 3}, "percent_of_heat_by_branch": {"1": 31, "2": 29, "3": 24, "4": 3, "5": 2, "6": 2, "7 to 24": 9}, "modes_that_carry_the_most_heat": [{"branch": 3, "at": "q = (0, 1/15, 0)", "equivalent_wavevectors": 2, "frequency_cm-1": 59, "speed_km_per_s": 8.1, "lifetime_ps": 140, "percent_of_heat": 2.3}, {"branch": 3, "at": "q = (1/5, 1/15, 0)", "equivalent_wavevectors": 4, "frequency_cm-1": 76, "speed_km_per_s": 7.7, "lifetime_ps": 80, "percent_of_heat": 1.9}, {"branch": 3, "at": "q = (1/5, 0, −1/9)", "equivalent_wavevectors": 2, "frequency_cm-1": 60, "speed_km_per_s": 8.0, "lifetime_ps": 120, "percent_of_heat": 1.8}, {"branch": 3, "at": "q = (1/5, 1/15, −1/9)", "equivalent_wavevectors": 4, "frequency_cm-1": 83, "speed_km_per_s": 7.8, "lifetime_ps": 75, "percent_of_heat": 1.8}, {"branch": 2, "at": "q = (0, 1/15, 0)", "equivalent_wavevectors": 2, "frequency_cm-1": 32, "speed_km_per_s": 4.7, "lifetime_ps": 330, "percent_of_heat": 1.8}, {"branch": 1, "at": "q = (0, 0, 1/9)", "equivalent_wavevectors": 2, "frequency_cm-1": 35, "speed_km_per_s": 4.5, "lifetime_ps": 360, "percent_of_heat": 1.6}, {"branch": 3, "at": "q = (0, 1/15, 1/9)", "equivalent_wavevectors": 4, "frequency_cm-1": 84, "speed_km_per_s": 7.8, "lifetime_ps": 68, "percent_of_heat": 1.6}, {"branch": 2, "at": "q = (1/5, 1/15, −1/9)", "equivalent_wavevectors": 4, "frequency_cm-1": 47, "speed_km_per_s": 4.5, "lifetime_ps": 200, "percent_of_heat": 1.6}], "heat_capacity_weighted_anharmonic_linewidth_percent_of_frequency": 0.74, "cubic_forces_at_classical_thermal_displacements_percent_of_harmonic": 19, "four_phonon_percent_of_heat_carrying_phonons_scattering": 7, "tunnelling_percent_of_conductivity": 0}, "ground_state": {"method": "r²SCAN", "program": "dft", "energy_above_hull_meV_per_atom": 4, "magnetic_order": "none"}, "notes_on_the_results": {"notes": ["The direction of the lowest principal value lies 3° from the normal to b and c.", "The conductivity would be 8% higher without four-phonon scattering, and 1% lower in the relaxation-time approximation.", "Our own correction for the longest sound waves, which phono3py's mesh samples poorly, gives 13% of the conductivity.", "A separate calculation of its harmonic spectrum, by frozen waves, found no imaginary mode at its own wavevectors."]}, "run_times": {"this_property": ["Drawing of randomly displaced supercells: 2 s on 4 vCPUs (AMD EPYC).", "r²SCAN single point, 182 runs: from 5 s (24 atoms, 2×2×2 k-mesh) to 17 s (40 atoms, 12 k-points) on 4 vCPUs (AMD EPYC), summing to 27 min.", "r²SCAN DFPT permittivity and Born charges with their ground state (8 atoms, 200 k-points, further k-points of its own for the field's response): 10 s on 16 vCPUs (AMD EPYC).", "phono3py and FourPhonon, phonon Boltzmann transport with three-phonon scattering and randomly sampled four-phonon processes, after a fit of force constants to given forces (8 atoms, 1,350 three-phonon q-points): 6.0 min on 16 vCPUs (AMD EPYC).", "Together these used 3.4 vCPU-hours."]}}